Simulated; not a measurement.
{"formula": "PdAuF6", "space_group": "P2_1/c", "property": "a calculation that gave no result", "of": {"calculation": "magnetocrystalline anisotropy", "settings": {"functional": "r2SCAN", "self-consistent": false}}, "method": {"name": "magnetocrystalline anisotropy, for the crystal as relaxed in r²SCAN", "program": "dft"}, "notes": ["The remaining notes are on the crystal's structure and ground state.", "With spin–orbit coupling a gap in r²SCAN is usually too narrow, so it needn't be nearer the real one than the gap without.", "r²SCAN can choose the wrong magnetic order, or give one to a crystal that really has none."], "caution": "The crystal's structure or ground state is in some doubt; see the notes after the results.", "structure": {"cell": {"a": 5.004, "b": 5.405, "c": 10.248, "beta": 125.36}, "sites": [["Pd", "2a", 0, 0, 0], ["Au", "2d", 0.5, 0, 0.5], ["F", "4e", 0.0678, 0.0529, 0.2017], ["F", "4e", 0.2451, 0.692, 0.0773], ["F", "4e", 0.4054, 0.176, 0.078]], "relaxed_in": "r²SCAN", "starting_structure": "a calculated one from the Alexandria database"}, "ground_state": {"method": "r²SCAN", "program": "dft", "energy_above_hull_meV_per_atom": 60, "magnetic_order": "antiferromagnetic"}, "notes_on_the_results": {"notes": ["The anisotropy is not settled, since second variation couldn't be solved, and self-consistent runs alone aren't made for an order of so low a symmetry. The finest k-mesh has 72 points, with a smearing of 0.05 eV.", "The remaining notes are on the crystal's structure and ground state.", "Another structure of this formula, one built by analogy with a form of AgPdF₆, in space group P-1, lies 6 meV per atom below the crystal.", "Without a U, the gap in r²SCAN of a compound with moments on an open d shell can be several times too narrow."]}, "run_times": {"this_calculation": ["r²SCAN single point with force-theorem magnetic anisotropy, stopped by an error (16 atoms, 72 k-points, spin-polarised): 43 s on 16 vCPUs (AMD EPYC).", "r²SCAN single point (16 atoms, 72 k-points, spin-polarised): 23 s on 16 vCPUs (AMD EPYC).", "pymatgen, Ewald sums of magnetic dipoles: 1 s on 4 vCPUs (AMD EPYC).", "Together these used 18 vCPU-minutes."]}}